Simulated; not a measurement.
{"formula": "Rb3NbPoSe3", "space_group": "R3m", "property": "relaxed structure and formation energy", "method": {"name": "r²SCAN+rVV10", "program": "our DFT code", "known_error": "On compounds with a large volume per atom in our tests, it missed measured formation enthalpies by 0.06 eV per atom and volumes by 1.7% on average."}, "notes": ["A learned potential took the relaxation's first steps, and DFT finished it. No distortion of lower symmetry was looked for, except any that an order of spins or orbitals brings, so the crystal may be unstable against one.", "The values with spin–orbit coupling rest on a further run, with no atom moved. All the others leave it out. In our tests on six compounds, our DFT code and VASP differed by 0.01 eV per atom on average in the coupling's effect on the formation energy.", "The hull is built from a list of measured and predicted phases of these elements, in the same method. Most of those were relaxed by a learned potential and then loosely by DFT, which in a few left the potential's cell as it was.", "In our tests the cohesive energies of 22 transition metals missed by 0.4 eV per atom on average, and a compound carries its elements' errors in proportion.", "Without spin–orbit coupling, which lowers free atoms of Tl, Pb, Bi and Po, the cohesive energy is too high.", "The density takes Po's mass number as 209.", "Our list of phases has no other structure of this formula, so none was compared.", "Nearly all the compounds of Po from which the hull is built are copies of like elements' compounds, so a missing competing phase is likelier than usual.", "Polonium has no stable isotope, so this crystal is radioactive.", "Without spin–orbit coupling, the gap in r²SCAN+rVV10 of a compound of Pb, Bi or Po can be far wider than the real one, as it is in PbTe and Bi₂Te₃.", "With spin–orbit coupling a gap in r²SCAN+rVV10 is usually too narrow, so it needn't be nearer the real one than the gap without."], "structure": {"cell": {"a": 11.22, "c": 8.206}, "sites": [["Rb", "9b", 0.1476, 0.8524, 0], ["Nb", "3a", 0, 0, 0.623], ["Po", "3a", 0, 0, 0.286], ["Se", "9b", 0.2175, 0.7825, 0.3895]], "relaxed_in": "r²SCAN+rVV10", "before_relaxation": {"source": "a guess, made by putting other elements into another crystal's structure, with its cell estimated from like compounds, by learned potentials and a fit to DFT's volumes", "space_group": "R3m", "cell": {"a": 11.485, "c": 8.1}, "sites": [["Rb", "9b", 0.1494, 0.8506, 0], ["Nb", "3a", 0, 0, 0.6244], ["Po", "3a", 0, 0, 0.2864], ["Se", "9b", 0.2198, 0.7802, 0.3923]]}}, "values": {"formation_energy_eV_per_atom": -1.155, "energy_above_hull_meV_per_atom": 52, "cohesive_energy_eV_per_atom": 3.63, "band_gap_eV": 1.96, "gap_is_direct": true, "least_direct_gap_eV": 1.96, "density_g_per_cm3": 4.43, "volume_Å3_per_atom": 37.28, "magnetic_order": "none", "formation_energy_with_spin_orbit_eV_per_atom": -1.133, "band_gap_with_spin_orbit_eV": 1.56, "least_direct_gap_with_spin_orbit_eV": 1.56, "dimensions_of_bonding": 3, "is_polar": true, "nearest_neighbours_Å": {"Nb–Se": 2.4, "Nb–Po": 2.77, "Rb–Se": 3.47}, "neighbours": {"Rb": "5 Se (3 at 3.47 and 2 at 3.98 Å) and 2 Po at 3.63 and 3.71 Å", "Nb": "3 Se at 2.40 Å and 1 Po at 2.77 Å [NbSe₃, with angles of 109°]", "Po": "1 Nb at 2.77 Å", "Se": "1 Nb at 2.40 Å and 5 Rb (3 at 3.47 and 2 at 3.98 Å)"}, "lowest_mixture_of_other_formulas": [{"formula": "Rb3NbSe4", "space_group": "Pnma", "share_of_atoms": 0.5, "formation_energy_eV_per_atom": -1.34, "structure_is_by_analogy": true}, {"formula": "RbNb2Se4", "space_group": "Pbcm", "share_of_atoms": 0.219, "formation_energy_eV_per_atom": -1.211, "structure_is_by_analogy": true}, {"formula": "RbPo", "space_group": "Pbam", "share_of_atoms": 0.156, "formation_energy_eV_per_atom": -0.9, "structure_is_by_analogy": true}, {"formula": "Rb5Po3", "space_group": "I4/mcm", "share_of_atoms": 0.125, "formation_energy_eV_per_atom": -1.044, "structure_is_by_analogy": true}], "energy_above_that_mixture_meV_per_atom": 52}, "notes_on_the_results": {"notes": ["The formation energy is relative to bcc Rb, bcc Nb, simple cubic Po and trigonal Se.", "The relaxed crystal is itself among the listed phases, one built by analogy with a form of Rb₃NbTeSe₃.", "No moments survive from a start with parallel spins.", "The band gap is direct, at the zone-boundary point k = (0, 1, 0.5). Here k is in the reciprocal axes of the conventional cell."]}, "run_times": {"relaxation_and_ground_state": ["The learned potential PET-MAD, first guess at the structure, which DFT may not use (8 atoms): 12 s on 4 vCPUs (Intel Xeon).", "Our DFT code, r²SCAN+rVV10 single point, 2 runs (8 atoms): 26 s (3×3×3 k-mesh) and 82 s (28 k-points, spin-polarised) on 4 vCPUs (Intel Xeon).", "Our DFT code, r²SCAN+rVV10 relaxation (8 atoms, 28 k-points, 13 steps): 4.9 min on 4 vCPUs (Intel Xeon).", "Our DFT code, r²SCAN+rVV10 relaxation (8 atoms, 175 k-points, 2 steps): 32 s on 16 vCPUs (Intel Xeon).", "Our DFT code, r²SCAN+rVV10 single point with band energies, 2 runs (8 atoms, 28 k-points): 23 s (bands at 3 k-points) and 48 s (bands at 33 k-points) on 4 vCPUs (Intel Xeon).", "Our DFT code, r²SCAN+rVV10+SOC single point with band energies, 2 runs (8 atoms, 3×3×3 k-mesh): 39 s (bands at 9 k-points) and 2.5 min (with a search for the band edges over many further k-points) on 16 vCPUs (Intel Xeon).", "Together these used 90 vCPU-minutes."]}}